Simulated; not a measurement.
{"formula": "NiFe3Sb2(PO4)6", "space_group": "R3", "property": "band gap", "method": {"name": "HSE06, without phonons or spin–orbit coupling, but for the values that name the coupling", "program": "dft", "known_error": "In our tests on 44 magnetic insulators of 3d metals, HSE06 missed the measured gap, mostly an edge of absorption, by 0.7 eV on average, and was usually too wide."}, "notes": ["Whether the gap is direct is judged in the zone of the magnetic cell, which is twice as large as the crystal's primitive cell and folds its bands.", "HSE06 can hold up moments and open a false gap in a compound that is really a metal, as many with one d electron or a mixed valence are.", "That is with the moments along c, and is only an estimate, since a magnet's band edges may be other states in the two methods.", "The remaining notes are on the crystal's structure and ground state.", "r²SCAN+U can choose the wrong magnetic order, or give one to a crystal that really has none."], "values": {"band_gap_eV": 1.2, "gap_type": "indirect", "least_direct_gap_eV": 1.24, "band_gap_with_spin_orbit_eV": 1.2, "sizes_of_the_largest_moments_within_atomic_spheres_μB": {"Fe": 4.06, "Ni": 1.74, "Sb": 0.15, "O": 0.14}}, "structure": {"cell": {"a": 8.621, "c": 21.364}, "sites": [["Ni", "3a", 0, 0, -0.0001], ["Fe", "3a", 0, 0, 0.2042], ["Fe", "3a", 0, 0, 0.5027], ["Fe", "3a", 0, 0, 0.7023], ["Sb", "3a", 0, 0, 0.3588], ["Sb", "3a", 0, 0, 0.8552], ["P", "9b", -0.0005, 0.2917, 0.1019], ["P", "9b", 0.0394, 0.666, 0.2664], ["O", "9b", -0.0019, 0.8019, 0.5408], ["O", "9b", 0.0039, 0.8042, 0.6595], ["O", "9b", 0.0051, 0.207, 0.0416], ["O", "9b", 0.0227, 0.1829, 0.7737], ["O", "9b", 0.0082, 0.8262, 0.2701], ["O", "9b", 0.1351, 0.4705, 0.828], ["O", "9b", 0.1617, 0.4898, 0.1003], ["O", "9b", 0.1758, 0.6931, 0.5941]], "relaxed_in": "r²SCAN+U (U = 2.4 eV on Ni and 2.5 eV on Fe)", "starting_structure": "a calculated one from the Materials Project"}, "ground_state": {"method": "r²SCAN+U", "program": "dft", "energy_above_hull_meV_per_atom": 87, "band_gap_eV": 0.51, "band_gap_with_spin_orbit_eV": 0.51, "magnetic_order": "antiferromagnetic"}, "notes_on_the_results": {"notes": ["Spin–orbit coupling doesn't change the gap in r²SCAN+U on this structure, and so is taken not to change HSE06's."]}, "run_times": {"this_property": ["HSE06 single point with band energies (72 atoms, 4 k-points, bands at 2 k-points, spin-polarised): 1.7 min on 32 vCPUs (AMD EPYC)."]}}